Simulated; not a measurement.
{"formula": "Sr2Au4In3", "space_group": "Cmce", "property": "Bader charges", "method": {"name": "r²SCAN, with Bader's analysis of the density", "program": "our DFT code", "known_error": "In our tests on over 100 crystals, our DFT code's and VASP's mean charges of an element differed by 0.01 e in the median, and by about 0.3 e at most, in perchlorates, where our DFT code's match a calculation with all the electrons."}, "notes": ["Sites are numbered by element in the order of the structure's list, and are given only where an element's atoms differ by 0.05 e or more.", "A Bader charge is not an oxidation state: in a salt it's usually smaller, and in an alloy it also counts how the atoms share the space.", "Our own script averages the atoms' charges, and gives any maximum of the density on a bond between two like atoms of a non-metal or metalloid to those atoms.", "Electrons between the atoms, as in an electride, count as an atom's unless the density has a maximum there.", "The values leave out spin–orbit coupling."], "values": {"mean_charges_e": {"Sr": 1.43, "Au": -1.02, "In": 0.41}, "charges_of_unlike_sites_e": {"Au1": -0.96, "Au2": -1.08, "In1": 0.47, "In2": 0.38}, "mean_basin_volumes_Å3": {"Sr": 19.3, "Au": 28.9, "In": 21.2}}, "structure": {"cell": {"a": 6.362, "b": 16.652, "c": 8.221}, "sites": [["Sr", "8f", 0, 0.1082, 0.4122], ["Au", "8e", 0.25, 0.4472, 0.25], ["Au", "8f", 0, 0.1813, 0.0368], ["In", "4a", 0, 0, 0], ["In", "8e", 0.25, 0.2784, 0.25]], "relaxed_in": "r²SCAN", "starting_structure": "a calculated one from the Alexandria database"}, "ground_state": {"method": "r²SCAN", "program": "our DFT code", "energy_above_hull_meV_per_atom": 53, "magnetic_order": "none"}, "run_times": {"this_property": ["Our DFT code, r²SCAN single point with Bader charges (18 atoms, 216 k-points): 28 s on 16 vCPUs (Intel Xeon)."]}}